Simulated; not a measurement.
{"formula": "Sr2AgAu", "space_group": "Amm2", "property": "relaxed structure and formation energy", "method": {"name": "r²SCAN", "program": "dft", "known_error": "On alloys and other crystals with few anions or none in our tests, it missed measured formation enthalpies by 0.05 eV per atom and volumes by 1.5% on average. Its competing phases and elements may have used one too. Put on one zero, their energies agreed within 0.13 meV per atom in nine of ten, but about one magnetic run in fifty ended in another state."}, "notes": ["A learned potential took the relaxation's first steps, and DFT finished it. No distortion of lower symmetry was looked for, except any that an order of spins or orbitals brings, so the crystal may be unstable against one.", "The values with spin–orbit coupling rest on a further run, with no atom moved. All the others leave it out.", "The hull is built from a list of measured and predicted phases of these elements, in the same method. Most of those were relaxed by a learned potential and then loosely by DFT, which in a few left the potential's cell as it was.", "In our tests the cohesive energies of 22 transition metals missed by 0.4 eV per atom on average, and a compound carries its elements' errors in proportion.", "The states at the Fermi level are averaged over about 0.1 eV.", "A label such as Sr1 counts that element's sites, in the structure's order.", "The formation energy is relative to fcc Sr (ferromagnetic in r²SCAN, unlike the real metal; the moments lower it by about 8 meV per atom), fcc Ag and fcc Au."], "structure": {"cell": {"a": 4.743, "b": 4.379, "c": 11.718}, "sites": [["Sr", "2a", 0, 0, 0], ["Sr", "2b", 0.5, 0, 0.2785], ["Ag", "2a", 0, 0, 0.7095], ["Au", "2b", 0.5, 0, 0.5655]], "relaxed_in": "r²SCAN", "before_relaxation": {"source": "a calculated one from the Open Quantum Materials Database", "space_group": "Amm2", "cell": {"a": 4.811, "b": 4.281, "c": 11.765}, "sites": [["Sr", "2a", 0, 0, 0], ["Sr", "2b", 0.5, 0, 0.2788], ["Ag", "2a", 0, 0, 0.7145], ["Au", "2b", 0.5, 0, 0.5617]]}}, "values": {"formation_energy_eV_per_atom": -0.557, "energy_above_hull_meV_per_atom": 0, "cohesive_energy_eV_per_atom": 3.03, "band_gap_eV": 0.0, "states_at_fermi_level_per_eV_per_atom": 0.61, "unenhanced_sommerfeld_coefficient_mJ_per_K2_per_mol_of_atoms": 1.44, "density_g_per_cm3": 6.55, "volume_Å3_per_atom": 30.42, "magnetic_order": "none", "formation_energy_with_spin_orbit_eV_per_atom": -0.557, "band_gap_with_spin_orbit_eV": 0.0, "states_at_fermi_level_with_spin_orbit_per_eV_per_atom": 0.61, "dimensions_of_bonding": 3, "is_polar": true, "nearest_neighbours_Å": {"Ag–Au": 2.91, "Sr–Ag": 3.29, "Sr–Au": 3.32}, "neighbours": {"Sr1": "3 Ag (2 at 3.29 and 1 at 3.40 Å), 4 Au at 3.32 Å and 6 Sr (2 at 4.03 and 4 at 4.14 Å)", "Sr2": "3 Au (2 at 3.32 and 1 at 3.36 Å), 4 Ag at 3.33 Å and 6 Sr (2 at 4.03 and 4 at 4.14 Å)", "Ag": "2 Au at 2.91 Å (109° apart) and 7 Sr (2 at 3.29, 4 at 3.33 and 1 at 3.40 Å)", "Au": "2 Ag at 2.91 Å (109° apart) and 7 Sr (6 at 3.32 and 1 at 3.36 Å)"}, "lowest_mixture_of_other_formulas": [{"formula": "Sr4Ag3Au", "space_group": "Pmm2", "share_of_atoms": 0.667, "formation_energy_eV_per_atom": -0.423, "structure_is_from": "OQMD"}, {"formula": "SrAu", "space_group": "P2_1/m", "share_of_atoms": 0.333, "formation_energy_eV_per_atom": -0.822, "structure_is_from": "the Materials Project"}], "energy_above_that_mixture_meV_per_atom": -1}, "notes_on_the_results": {"notes": ["Another structure of this formula, one from OQMD in space group Pmc2_1, lies 3 meV per atom below the crystal, which counts as a tie, and has nearly the same volume.", "No lower state came from starting with parallel or opposed spins."]}, "run_times": {"relaxation_and_ground_state": ["The learned potential PET-MAD, first guess at the structure, which DFT may not use (4 atoms): 17 s on 4 vCPUs (Intel Xeon).", "r²SCAN single point, 10 runs: from 9 s (4 atoms, 270 k-points, light settings) to 43 s (8 atoms, 144 k-points, spin-polarised, light settings) on 4 vCPUs (AMD EPYC), summing to 3.8 min.", "r²SCAN single point (8 atoms, 144 k-points, spin-polarised, light settings): 14 s on 16 vCPUs (AMD EPYC).", "r²SCAN relaxation (4 atoms, 320 k-points, 4 steps): 19 s on 4 vCPUs (AMD EPYC).", "r²SCAN relaxation (4 atoms, 1,728 k-points, 6 steps): 41 s on 16 vCPUs (AMD EPYC).", "r²SCAN single point with band energies (4 atoms, 420 k-points, bands at 268 k-points): 24 s on 4 vCPUs (AMD EPYC).", "r²SCAN single point with density of states (4 atoms, 1,296 k-points): 29 s on 4 vCPUs (AMD EPYC).", "r²SCAN+SOC single point with density of states (4 atoms, 1,296 k-points): 40 s on 16 vCPUs (AMD EPYC).", "Together these used 46 vCPU-minutes."]}}